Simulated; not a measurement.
{"formula": "Lu2Ti2O7", "space_group": "Fd-3m", "property": "band gap", "method": {"name": "HSE06, without phonons or spin–orbit coupling, but for the values that name the coupling", "program": "dft", "known_error": "In our tests on 35 oxides of early transition metals to which it gave over 4 eV, HSE06's gap was always wider than the measured one, mostly an edge of absorption, by 1.0 eV on average."}, "notes": ["The remaining notes are on the crystal's structure and ground state.", "A real form can lie above another if it is made at high pressure or temperature. DFT can also misrank two forms, as r²SCAN puts rutile above anatase, and hcp Co above bcc."], "values": {"band_gap_eV": 4.32, "gap_type": "indirect", "valence_top_at": "X", "conduction_bottom_at": "Γ", "least_direct_gap_eV": 4.37, "least_direct_gap_at": "Γ", "band_gap_with_spin_orbit_eV": 4.31}, "structure": {"origin_choice": 2, "cell": {"a": 9.999}, "sites": [["Lu", "16c", 0, 0, 0], ["Ti", "16d", 0.5, 0.5, 0.5], ["O", "8a", 0.125, 0.125, 0.125], ["O", "48f", 0.4179, 0.125, 0.125]], "relaxed_in": "r²SCAN", "starting_structure": "a calculated one from the Materials Project"}, "ground_state": {"method": "r²SCAN", "program": "dft", "energy_above_hull_meV_per_atom": 19, "band_gap_eV": 3.07, "magnetic_order": "none"}, "notes_on_the_results": {"notes": ["The gap with spin–orbit coupling is HSE06's, less the 0.01 eV that the coupling takes from the gap in r²SCAN on this structure.", "The remaining notes are on the crystal's structure and ground state.", "The crystal lies 19 meV per atom above another structure of this formula, one built by analogy with a form of Tb₂Ti₂O₇, in space group P2_1."]}, "run_times": {"this_property": ["HSE06 single point with band energies (22 atoms, 3×3×3 k-mesh, bands at 2 k-points): 28 s on 16 vCPUs (AMD EPYC).", "r²SCAN+SOC single point with band energies (22 atoms, 4×4×4 k-mesh, with a search for the band edges): 1.9 min on 16 vCPUs (AMD EPYC).", "Together these used 38 vCPU-minutes.", "Of these, the runs added for a study of the band edges with spin–orbit coupling used 30 vCPU-minutes."]}}